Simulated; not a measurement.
{"formula": "AgGaS2", "space_group": "I-42d", "property": "the optical frequencies, with the atoms that move in each", "method": {"name": "lattice dynamics at Γ, starting from the crystal as relaxed in B3LYP", "program": "our DFT code", "run_in": "B3LYP", "as_run": ["Our DFT code calculated the vibrations at Γ by perturbation theory in B3LYP, for the relaxed crystal. The force constants come from a coarser k-mesh than usual, and are corrected by the change that r²SCAN shows between the two."], "in_general": "The harmonic frequencies at the zone centre of the primitive cell are calculated in the ground state's own method and magnetic order, for a metal or an insulator. They leave out the longitudinal shift, anharmonicity and the rest of the zone, so they can't show that a crystal is stable. Against 15 or more crystals' measurements, r²SCAN's and HSE06's highest frequency was typically 2 or 3% off, more if soft. Our DFT code gives the force constants, or VASP the forces on displaced atoms, from which our own scripts take them. The scripts impose the crystal's symmetry and the acoustic sum rule, and find the modes."}, "notes": ["Our DFT code calculated the vibrations at Γ by perturbation theory in B3LYP, for the relaxed crystal. The force constants come from a coarser k-mesh than usual, and are corrected by the change that r²SCAN shows between the two."], "structure": {"cell": {"a": 5.863, "c": 10.644}, "sites": [["Ag", "4a", 0, 0, 0], ["Ga", "4b", 0, 0, 0.5], ["S", "8d", 0.2936, 0.25, 0.125]], "relaxed_in": "B3LYP", "starting_structure": "a measured one from the Crystallography Open Database"}, "values": {"lowest_optical_vibration_at_Γ_in_cm⁻¹": 44, "highest_vibration_at_Γ_without_the_longitudinal_shift_in_cm⁻¹": 342}, "notes_on_the_results": {"notes": ["Optical vibrations at Γ in cm⁻¹, each with the element that has the largest share of its kinetic energy: 44 (×2, 85% Ag), 57 (94% Ag), 64 (51% Ag), 92 (×2, 48% Ag), 154 (×2, 69% Ga), 189 (77% Ga), 197 (79% S), 202 (×2, 87% S), 229 (100% S), 273 (100% S), 297 (×2, 58% S), 309 (81% S), 336 (83% S), 337 (×2, 85% S), 342 (100% S). In a polar crystal these are the transverse frequencies.", "Each element's frequency in cm⁻¹, if one of its atoms moved in every primitive cell, all in step, with the other atoms held, as a root mean square over sites and directions: Ag 76, Ga 193 and S 263. The root mean square of all the frequencies at Γ, with the three acoustic ones as zero, is 213 cm⁻¹."]}, "run_times": {"this_calculation": ["Our DFT code, B3LYP DFPT Γ-point phonons with their ground state (8 atoms, 32 k-points): 5.6 min on 16 vCPUs (Intel Xeon).", "Our DFT code, r²SCAN DFPT Γ-point phonons with their ground state (8 atoms, 32 k-points): 4.7 min on 4 vCPUs (Intel Xeon).", "Our DFT code, r²SCAN DFPT Γ-point phonons with their ground state (8 atoms, 147 k-points): 2.1 min on 16 vCPUs (Intel Xeon).", "Together these used 2.4 vCPU-hours."]}}